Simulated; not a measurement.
{"formula": "Ti5MoBi2", "space_group": "I4/mmm", "property": "optical response and colour of a metal", "method": {"name": "r²SCAN", "program": "dft", "known_error": "In our tests on 21 metals, its reflectance near 633 nm missed the measured one by 4 percentage points in the median, but by 19 to 28 in copper, TiN and AuAl₂, and in an earlier test by 38 in VN."}, "notes": ["The spectrum is that of independent particles, without local fields or spin–orbit coupling. The free electrons' damping isn't calculated, but taken as 0.1 eV. The transitions between bands are smeared by 0.1 eV, and their lifetimes, which would smooth peaks and dips, are left out.", "A reflectance is a flat surface's at normal incidence, and the colour is that of its mirror reflection in daylight. They and ε are means over polarisations. The film is free-standing and has that mean ε, and the sunlight is AM1.5G. The sphere is far smaller than the wavelength, and a value for a range is a mean over photon energy. The dip is the lowest clear local minimum from 390 to 750 nm, and its place is only rough.", "The lowest plasmon is taken as the first energy at which ε₁ rises through zero with an ε₂ under 2, or under 5 if that zero is sharp. The strongest peak of energy loss can lie far higher. Over 8 eV ε₁ often grazes zero, so the plasmon can be many eV wide, and another zero could have counted. Its energy hasn't been tested against measurement."], "structure": {"cell": {"a": 4.946, "c": 12.002}, "sites": [["Ti", "2a", 0, 0, 0], ["Ti", "8g", 0, 0.5, 0.1158], ["Mo", "2b", 0, 0, 0.5], ["Bi", "4e", 0, 0, 0.2493]], "relaxed_in": "r²SCAN", "starting_structure": "a calculated one from the Alexandria database"}, "values": {"unscreened_plasma_energy_of_free_electrons_eV": 3.25, "least_unscreened_plasma_energy_over_polarisations_eV": 2.87, "polarisation_of_plasmon_and_onset": "along c", "lowest_plasmon_eV": 17.57, "interband_onset_eV": null, "reflectance_percent": {"450 nm": 53, "550 nm": 55, "633 nm": 54, "650 nm": 54}, "permittivity_at_633_nm": {"ε1": 5.2, "ε2": 25}, "dip_in_reflectance": {"wavelength_nm": 480, "reflectance_percent": 51}, "interband_ε2": {"0.5 eV": 44, "0.75 eV": 31, "1 eV": 30, "1.25 eV": 34, "1.5 eV": 26, "2 eV": 24, "3 eV": 21, "5 eV": 11}, "colour_CIELAB": {"L*": 78, "a*": -1, "b*": 1, "C*": 2}, "sunlight_absorbed_by_an_opaque_piece_percent": 44, "daylight_through_a_10_nm_film_percent": 18, "width_of_hyperbolic_range_eV": 0.0, "absorption_of_a_small_sphere_in_water_um2_per_um3": {"400 to 700 nm": 11, "700 to 1350 nm": 4.2}, "mean_interband_ε2_from_800_to_2500_nm": 32}, "ground_state": {"method": "r²SCAN", "program": "dft", "energy_above_hull_meV_per_atom": 88, "magnetic_order": "none"}, "notes_on_the_results": {"notes": ["The free electrons' plasma energy is 3.25 eV (2.9 across c and 3.9 along c). The plasmon is given for light polarised along c, where the crystal conducts best. That polarisation's ε₁ first rises through zero at 1.12 eV, but with an ε₂ of 28 that is too damped to count as a plasmon. The lowest zero that is sharp, or has little loss, is the plasmon at 17.57 eV.", "For light polarised along c, the ε₂ of the transitions between bands is already over 1 at 0.3 eV, the lowest energy that is looked at, so no onset is given. A clear window, in which it stays under 1 just above the plasmon, is looked for only where the plasmon lies under 5 eV.", "At 633 nm, depending on the polarisation, it reflects 56% across c and 48% along c, a contrast of 8 points.", "The absorption of a small sphere of it in water has no strong, clear peak between 0.5 and 5 eV, but rises to 49 μm² per μm³ by 5 eV. The sphere's plasmon needs ε₁ near −3.5 and a small ε₂.", "From 0.47 eV to 1.12 eV, ε₁ is negative for one polarisation and positive for another, and that is the widest of several such stretches. But to count as hyperbolic it has to be larger in size than ε₂ in both, and no such range is 0.05 eV wide. Within that stretch it comes nearest at 0.69 eV, where ε is 18 + 30i across c and −26 + 40i along c."]}, "run_times": {"this_property": ["r²SCAN single point with independent-particle optics (8 atoms, 400 k-points, 200-point k-mesh for the optics, 127 bands, k·p interpolation between the k-points): 76 s on 4 vCPUs (Intel Xeon)."]}}